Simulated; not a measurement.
{"formula": "Fe2O(CO3)2", "space_group": "P2_1/c", "property": "magnetic ground state among collinear orders", "method": {"name": "r²SCAN+U (U = 2.5 eV on Fe)", "program": "dft", "known_error": "On oxides and halides with a U in our tests, it told rightly whether a magnet has a net moment or is an antiferromagnet in 158 of 184, missed measured ordered moments by 0.3 μB on average, and gave an order to 10 of 11 that really have none. Its competing phases and elements may have used any of our builds. Put on one zero, their energies agreed within 0.13 meV per atom in nine of ten, but about one magnetic run in fifty ended in another state."}, "notes": ["The moments are spins alone, and a site's is that within a sphere whose radius is about 0.4 of its atom's shortest bond.", "A label such as Fe1 counts that element's sites, in the structure's order.", "In our tests on oxides, the gap in r²SCAN with a U missed measured ones by 0.5 eV on average, and was about as often too wide as too narrow."], "caution": "Some of these results are doubtful; see the notes after them.", "structure": {"cell": {"a": 8.509, "b": 8.162, "c": 11.503, "beta": 101.76}, "sites": [["Fe", "4e", 0.1601, 0.1163, 0.1121], ["Fe", "4e", 0.303, 0.562, 0.8755], ["C", "4e", 0.1777, 0.6439, 0.4372], ["C", "4e", 0.3523, 0.1116, 0.59], ["O", "4e", 0.0457, 0.7247, 0.4089], ["O", "4e", 0.1848, 0.5229, 0.7328], ["O", "4e", 0.2502, 0.0887, 0.4923], ["O", "4e", 0.1777, 0.0063, -0.0301], ["O", "4e", 0.3297, 0.2273, 0.6594], ["O", "4e", 0.3093, 0.7144, 0.4304], ["O", "4e", 0.4747, 0.4824, 0.1187]], "relaxed_in": "r²SCAN+U (U = 2.5 eV on Fe)", "starting_structure": "a calculated one from the Materials Project"}, "values": {"magnetic_order": "ferrimagnetic", "kind_of_order_is_decided_in_this_method": true, "net_moment_μB_per_formula_unit": 0.0, "site_moments_μB": {"Fe1": 3.66, "Fe2": -3.66, "O1": 0.07, "O3": -0.07, "O4": 0.07, "O5": 0.06, "O6": -0.06, "O7": -0.07}, "list_of_orders": [{"order": "the ground state's order (spins opposed in all of the Fe1–Fe2 pairs at 3.39 Å, none of the Fe1–Fe1 pairs at 3.86 Å, none of the Fe2–Fe2 pairs at 4.10 Å and all of the Fe1–Fe2 pairs at 4.73 Å)", "energy_meV_per_magnetic_atom": -167}, {"order": "spins opposed in all of the Fe1–Fe2 pairs at 3.39 Å, all of the Fe1–Fe1 pairs at 3.86 Å, none of the Fe2–Fe2 pairs at 4.10 Å and none of the Fe1–Fe2 pairs at 4.73 Å", "energy_meV_per_magnetic_atom": -166}, {"order": "spins opposed in all of the Fe1–Fe2 pairs at 3.39 Å, none of the Fe1–Fe1 pairs at 3.86 Å, all of the Fe2–Fe2 pairs at 4.10 Å and all of the Fe1–Fe2 pairs at 4.73 Å", "energy_meV_per_magnetic_atom": -164}, {"order": "parallel spins", "energy_meV_per_magnetic_atom": 0}]}, "ground_state": {"method": "r²SCAN+U", "program": "dft", "energy_above_hull_meV_per_atom": 90}, "notes_on_the_results": {"notes": ["By their coarse meshes of k-points, the list's energies can be several meV off.", "The crystal's relaxation moved far from the starting structure.", "Its opposed Fe moments are equal, as in an antiferromagnet, and it counts as ferrimagnetic only because no symmetry relates their sites. Spins are opposed in all of the Fe1–Fe2 pairs at 3.36 Å and in none of the Fe1–Fe1 pairs at 3.85 Å. The pairs that O bridges at over 140° are Fe–O–Fe at 3.36 Å (143°), all opposed.", "This is the lowest state found from 54 collinear starts. The list's distances and energies, per Fe, are from rougher runs with fewer k-points, on the structure relaxed from parallel spins. With the two compared states relaxed and with the full k-points, this state lies 180 meV per Fe below parallel spins. The list leaves out further states, from −164 up."]}}